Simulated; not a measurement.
{"formula": "ScTiCuZn", "space_group": "F-43m", "property": "magnetic ground state among collinear orders", "method": {"name": "r²SCAN", "program": "dft", "known_error": "On metals with no moment on V to Ni or in an f shell in our tests, it told rightly whether a magnet has a net moment or is an antiferromagnet in 4 of 7, gave moments to 7 of 18 that have no magnetic order, and made weak magnets' moments several times too large. Its competing phases and elements may have used any of our builds. Put on one zero, their energies agreed within 0.13 meV per atom in nine of ten, but about one magnetic run in fifty ended in another state."}, "notes": ["The moments are spins alone, and a site's is that within a sphere whose radius is about 0.4 of its atom's shortest bond.", "r²SCAN can give a metal moments that are too large, or that the real one lacks, and can choose the wrong order."], "caution": "Some of these results are doubtful; see the notes after them.", "values": {"magnetic_order": "ferromagnetic", "kind_of_order_is_decided_in_this_method": true, "net_moment_μB_per_formula_unit": 1.45, "magnetisation_T": 0.26, "site_moments_μB": {"Sc": 0.17, "Ti": 0.85, "Cu": 0.07}, "spin_polarisation_at_fermi_level_percent": -4, "list_of_orders": [{"order": "parallel spins", "energy_meV_per_magnetic_atom": 0}, {"order": "spins opposed in 1/4 of the Ti–Ti pairs at 4.52 Å and half at 6.39 Å", "energy_meV_per_magnetic_atom": 20}, {"order": "spins opposed in half of the Ti–Ti pairs at 4.52 Å and all at 6.39 Å", "energy_meV_per_magnetic_atom": 32}, {"order": "spins opposed in 2/3 of the Ti–Ti pairs at 4.52 Å and none at 6.39 Å (1.1 μB on Ti)", "energy_meV_per_magnetic_atom": 38}]}, "structure": {"cell": {"a": 6.391}, "sites": [["Sc", "4a", 0, 0, 0], ["Ti", "4b", 0.5, 0.5, 0.5], ["Cu", "4c", 0.25, 0.25, 0.25], ["Zn", "4d", 0.75, 0.75, 0.75]], "relaxed_in": "r²SCAN", "starting_structure": "a calculated one from the Open Quantum Materials Database"}, "ground_state": {"method": "r²SCAN", "program": "dft", "energy_above_hull_meV_per_atom": 76}, "notes_on_the_results": {"notes": ["By their coarse meshes of k-points, the list's energies can be several meV off.", "The polarisation is averaged over about 0.1 eV, and is negative since it favours the minority spin.", "This is the lowest state found from six collinear starts. The list's distances and energies, per Ti, are from rougher runs with fewer k-points, on the structure relaxed from parallel spins. With the two compared states relaxed and with the full k-points, the best other state of short period (spins opposed in half of the pairs at 4.52 Å and all at 6.39 Å) lies 24 meV per Ti higher. An order that turns over less often, as with two layers up and two down, or unevenly, as with one spin in four, lies closer to parallel spins, at +21 meV per Ti with the full k-points, but isn't counted as the best other state. The list leaves out further states, from +45 up."]}}